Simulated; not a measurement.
{"formula": "ZnMoN2", "space_group": "P6_3mc", "property": "dielectric response", "method": {"name": "r²SCAN perturbation theory, at 0 K", "program": "dft", "known_error": "In our tests against measurements, in r²SCAN, electronic permittivities were typically 5% off (81 crystals)."}, "caution": "Some of these results are doubtful; see the notes after them.", "values": {"static_permittivity": null, "electronic_permittivity": null, "ionic_permittivity": null, "refractive_index": null, "principal_refractive_indices": null, "birefringence": null, "reflectance_below_the_gap": null, "electronic_polarisability_Å3_per_formula_unit": null, "static_permittivity_tensor": null, "electronic_permittivity_tensor": null, "born_charges_e": null, "infrared_active_frequencies_cm-1": null, "permittivity_that_each_adds": null, "other_optical_frequencies_cm-1": null, "highest_polar_longitudinal_frequency_cm-1": null}, "structure": {"cell": {"a": 2.915, "c": 11.409}, "sites": [["Zn", "2b", "1/3", "2/3", 0], ["Mo", "2b", "1/3", "2/3", 0.2294], ["N", "2b", "1/3", "2/3", 0.6125], ["N", "2b", "1/3", "2/3", 0.8355]], "relaxed_in": "r²SCAN", "starting_structure": "a calculated one from the Materials Project"}, "ground_state": {"method": "r²SCAN", "program": "dft", "energy_above_hull_meV_per_atom": 8, "magnetic_order": "none"}, "notes_on_the_results": {"notes": ["The k-mesh may be coarse for the vibrations. It wasn't refined further, since a small error in their forces would change the static permittivity by under 4%.", "The numbers that follow are only as calculated, and are too unsure to count as results. In r²SCAN the gap is only 0.07 eV, which is too small for us to rely on the response to a field.", "Electronic permittivity ε∞, with the ions held: 14.34 in the plane of a and b and 10.38 along c, with a mean of 13.02. Well below the gap and above the vibrations, the mean gives a refractive index of 3.609, and the birefringence is 0.565, with the lower index for a field along c. The least direct gap is only 1.47 eV in r²SCAN, whose gaps are usually too narrow, so the electronic permittivity and the figures that follow from it may be too large. In our tests r²SCAN's ε∞ was 7% above measurement in GaAs, but 29% in Cu₂O, whose band edge has d states.", "Born charges in e, as means over directions: Zn +2.14 (principal values +1.74, +1.74 and +2.94), Mo +0.87 (principal values +0.40, +1.10 and +1.10), N1 −1.88 (principal values −2.12, −1.77 and −1.77), N2 −1.12. For a shift and a field along c they are +2.94, +0.40, −2.12 and −1.22.", "Static permittivity, with the ions free and the cell held: 23.3 in the plane of a and b and 12.7 along c, with a mean of 19.8. Of the 6.75 that the ions add to the mean permittivity, 5.17 comes from the vibration at 88 cm⁻¹ (kinetic energy 65% Zn and 29% Mo) and 0.71 from that at 558 cm⁻¹ (80% N and 20% Mo). The polar vibrations' mean frequency, weighted by what each adds and taken over inverse squares, is 101 cm⁻¹.", "Optical vibrations at Γ, without the longitudinal shift, in cm⁻¹: 57 (×2), 88* (×2), 92 (×2), 229, 292, 358*, 485 (×2), 497* (×2), 558* (×2), 564 (×2), 651*, 681, 859*, 871. Those marked * are infrared-active. The lowest optical vibration's kinetic energy is 62% Zn and 29% Mo, and the highest one's 91% N. With the field that a long polar wave brings, the polar vibrations reach 866 cm⁻¹ at most, so the highest frequency is still the 871 of one that isn't polar.", "The remaining notes are on the crystal's structure and ground state.", "In r²SCAN, a gap as narrow as this crystal's is often half the real one, or less."]}, "run_times": {"this_property": ["r²SCAN DFPT Γ-point phonons, permittivity and Born charges with their ground state (8 atoms, 363 k-points, 363-point k-mesh for the density and further k-points of its own for the field's response): 25 s on 16 vCPUs (AMD EPYC)."]}}